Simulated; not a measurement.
{"formula": "AgBiCuF6", "space_group": "C2/c", "property": "electronic permittivity and Born charges", "method": {"name": "HSE06 perturbation theory, with the ions held, on the structure from r²SCAN, in its magnetic order", "program": "dft", "known_error": "In our tests of HSE06 on 15 magnetic insulators, beside four in which it gave no value or didn't finish, the electronic permittivity was typically 6% from the measured one, and no crystal's mean error was much over 10%, except in two compounds of Eu, whose values were 20 and 51% too high."}, "notes": ["The indices and the reflectance, at normal incidence, hold well below the gap and above the vibrations, and the polarisability is by Clausius and Mossotti's relation. A single permittivity is a mean over directions, and the single index and the reflectance follow from the mean electronic permittivity. The principal indices are listed lowest first, and the birefringence is their spread.", "Tensors have x along a and y in the plane of a and b, and a Born tensor is that of the atom at its site's listed position, with a row for each direction of the field. An element's sites are numbered in the structure's order.", "The values leave out spin–orbit coupling.", "The remaining notes are on the crystal's structure and ground state.", "r²SCAN can choose the wrong magnetic order, or give one to a crystal that really has none."], "caution": "Some of these results are doubtful; see the notes after them.", "structure": {"cell": {"a": 5.867, "b": 10.082, "c": 9.24, "beta": 90.65}, "sites": [["Ag", "4a", 0, 0, 0], ["Bi", "4e", 0, 0.333, 0.25], ["Cu", "4e", 0, 0.6687, 0.25], ["F", "8f", 0.1366, 0.4955, 0.6344], ["F", "8f", 0.1603, 0.181, 0.6299], ["F", "8f", 0.234, 0.1703, 0.1347]], "relaxed_in": "r²SCAN", "starting_structure": "a calculated one from the Alexandria database"}, "values": {"electronic_permittivity": 2.69, "refractive_index": 1.64, "principal_refractive_indices": [1.569, 1.654, 1.693], "birefringence": 0.124, "reflectance_below_the_gap": 0.059, "electronic_polarisability_Å3_per_formula_unit": 11.7, "electronic_permittivity_tensor": [[2.86, 0, 0.06], [0, 2.74, 0], [0.06, 0, 2.47]], "born_charges_e": [{"site": "Ag", "mean": 1.41, "tensor": [[1.51, -0.12, 0.06], [0.12, 1.39, -0.1], [0.05, -0.14, 1.33]]}, {"site": "Bi", "mean": 4.04, "tensor": [[4.8, 0, 0.01], [0, 4.29, 0], [0.09, 0, 3.04]]}, {"site": "Cu", "mean": 2.17, "tensor": [[2.57, 0, 0.17], [0, 2.33, 0], [0.13, 0, 1.62]]}, {"site": "F1", "mean": -1.25, "tensor": [[-1.01, 0.42, 0.44], [0.26, -1.75, -0.31], [0.48, -0.41, -0.99]]}, {"site": "F2", "mean": -1.32, "tensor": [[-1.89, 0.23, -0.44], [0.13, -1.01, -0.25], [-0.54, -0.28, -1.06]]}, {"site": "F3", "mean": -1.24, "tensor": [[-1.54, 0.4, -0.11], [0.45, -1.24, -0.39], [-0.07, -0.41, -0.95]]}]}, "ground_state": {"method": "r²SCAN", "program": "dft", "energy_above_hull_meV_per_atom": 105, "magnetic_order": "antiferromagnetic"}, "notes_on_the_results": {"notes": ["Where the gap without exact exchange is narrow or closed, as it is here, HSE06's electronic permittivity can be far off. In our test on PbS, as HSE06 relaxed it, it was 24% too low.", "The structure's stability wasn't tested in HSE06. In r²SCAN a vibration at Γ is imaginary, at 138i cm⁻¹.", "The remaining notes are on the crystal's structure and ground state.", "The crystal's relaxation began in space group P-31c with 18 atoms in the primitive cell, and didn't keep that symmetry.", "Without a U, the gap in r²SCAN of a compound with moments on an open d shell can be several times too narrow."]}, "run_times": {"this_property": ["HSE06 single point (18 atoms, 30 k-points, spin-polarised): 88 s on 16 vCPUs (Intel Xeon).", "HSE06 DFPT permittivity and Born charges with their ground state (18 atoms, 30 k-points, further k-points of its own for the field's response, spin-polarised): 11 min on 32 vCPUs (Intel Xeon).", "Together these used 6.1 vCPU-hours."]}}